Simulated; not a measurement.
{"formula": "Ag7Zn5Sn", "space_group": "Imm2", "property": "orbital make-up of the electronic states", "method": {"name": "r²SCAN, with Löwdin's projections of the states", "program": "our DFT code", "known_error": "In our tests on 61 crystals, our DFT code and VASP agreed within 0.05 eV on a centre and 1 point on a share nine times in ten, but another choice of orbitals often changes a share by 10 to 60% of itself, and typically moves a centre by 0.1 eV, or by 0.3 for an early metal's d and 0.7 for a metal's p."}, "notes": ["Our DFT code projects the states on free atoms' orbitals, made orthogonal by Löwdin's method, and our own script averages over energy, so counts and shares are approximate.", "A shell's centre is the mean energy of the middle 80% of its filled states, over all its element's atoms, and its marks are the means around their 10% and 90% points. Its count includes its share of the bonds, so a formally empty shell has one too.", "In our tests against measurement (in arXiv:1505.05245 and arXiv:2007.11150), r²SCAN put the d states of Zn and Cd 1.6 to 3.2 eV too high.", "Energies are from the Fermi level, and states are counted down to −12 eV, or −17 for Zn 3d, Sn 5s and Sn 5p. A shell may have gaps between its marks, so its centre is a mean and needn't be a level. Weight in a distant band can pull a mark far out, and the centre too.", "Densities of states are of both spins, and are converged to about 5%, except beside narrow peaks and in dips. Those at the Fermi level are averaged over about 0.1 eV, so beside a steep edge they take in its tail.", "These states are calculated without spin–orbit coupling, which would split Sn 5p.", "The remaining notes are on the crystal's structure and ground state.", "r²SCAN puts grey tin, the reference for Sn, about 0.1 eV per atom too far below white tin, the metal (against the real difference in Mehl et al., arXiv:2010.07168). So a metal's formation energy can be about 0.1 eV too high for each Sn atom, as our fit to measured intermetallics also finds, with a wide scatter. That changes its energy above the hull only where elemental Sn is a competing phase."], "caution": "Some of these results are doubtful; see the notes after them.", "structure": {"cell": {"a": 5.193, "b": 9.085, "c": 9.335}, "sites": [["Ag", "2a", 0, 0, 0], ["Ag", "2a", 0, 0, 0.297], ["Ag", "2b", 0, 0.5, 0.3748], ["Ag", "4d", 0, 0.2976, 0.1443], ["Ag", "4d", 0, 0.3453, 0.6481], ["Zn", "2b", 0, 0.5, 0.9113], ["Zn", "8e", 0.2503, 0.2536, 0.8971], ["Sn", "2a", 0, 0, 0.6363]], "relaxed_in": "r²SCAN", "starting_structure": "a calculated one from the Alexandria database"}, "values": {"filled_shells": {"Ag 4d": {"electrons_per_atom": 9.9, "centre_eV": -5.1, "lower_mark_eV": -6.4, "upper_mark_eV": -3.9}, "Zn 3d": {"electrons_per_atom": 10.0, "centre_eV": -7.83, "lower_mark_eV": -8.3, "upper_mark_eV": -7.1}, "Sn 5s": {"electrons_per_atom": 1.9, "centre_eV": -6.78, "lower_mark_eV": -9.2, "upper_mark_eV": -2.0}, "Sn 5p": {"electrons_per_atom": 3.3, "centre_eV": -2.85, "lower_mark_eV": -6.7, "upper_mark_eV": -0.5}}, "states_at_the_fermi_level_per_eV_per_atom": 0.27, "mean_states_per_eV_per_atom_in_ranges_from_the_fermi_level": {"−1.5 to 0 eV": 0.28, "−0.3 to 0 eV": 0.27, "0 to 0.3 eV": 0.25, "0 to 1.5 eV": 0.24}, "shares_at_the_fermi_level_percent": {"Sn 5p": 15, "Ag 4d": 7, "Sn 5s": 2, "Zn 3d": 1, "the rest": 74}, "states_at_the_fermi_level_per_eV_per_atom_of_its_element": {"Ag 4d": 0.037, "Zn 3d": 0.005, "Sn 5s": 0.078, "Sn 5p": 0.53}}, "ground_state": {"method": "r²SCAN", "program": "our DFT code", "energy_above_hull_meV_per_atom": 46, "magnetic_order": "none"}, "notes_on_the_results": {"notes": ["Within 1.5 eV of the Fermi level the density of states, per eV and atom and averaged over about 0.1 eV, is highest (0.31) at −0.80 eV. Within 1.5 eV of the Fermi level it is lowest (0.16) at +1.10 eV.", "The rest of the states lies in shells that aren't named, such as most elements' outer s, or in no orbital, as between the atoms. At the Fermi level it is so large that the named shells are a poor description. Most metals' empty p shells aren't projected on, so their neighbours' counts and shares take in part of that weight."]}, "run_times": {"this_property": ["Our DFT code, r²SCAN single point with density of states (13 atoms, 8×8×8 k-mesh, 15×15×15 k-mesh for the density of states): 4.8 min on 16 vCPUs (Intel Xeon)."]}}